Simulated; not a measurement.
{"formula": "Y8RuAl3", "space_group": "P6_3mc", "property": "electric field gradients and quadrupole couplings", "method": {"name": "r²SCAN", "program": "dft", "known_error": "In our tests on 74 crystals, 83 quadrupole couplings of various elements lay typically 10% from the measured ones, and within 25% four times in five, though small ones can be far off."}, "notes": ["The gradients are for atoms at rest. Vzz is the tensor's principal value of largest size. A coupling is the size of eQVzz/h, for the isotope's tabulated quadrupole moment Q (Stone, IAEA, INDC(NDS)-0833, 2021). A site's number counts its element's sites in the structure's order."], "caution": "Some of these results are doubtful; see the notes after them.", "structure": {"cell": {"a": 10.263, "c": 6.949}, "sites": [["Y", "2a", 0, 0, 0], ["Y", "2b", "1/3", "2/3", 0.1101], ["Y", "6c", 0.1741, 0.8259, 0.7772], ["Y", "6c", 0.4672, 0.5328, 0.4817], ["Ru", "2b", "1/3", "2/3", 0.7099], ["Al", "6c", 0.1625, 0.8375, 0.2404]], "relaxed_in": "r²SCAN", "starting_structure": "a guess, made by putting other elements into another crystal's structure, and relaxing or resizing it with learned potentials"}, "values": {"sites": {"Y1": {"Vzz_1e21_V_per_m2": -5.58, "asymmetry": 0.0}, "Y2": {"Vzz_1e21_V_per_m2": -1.05, "asymmetry": 0.0}, "Y3": {"Vzz_1e21_V_per_m2": -4.41, "asymmetry": 0.27}, "Y4": {"Vzz_1e21_V_per_m2": -4.27, "asymmetry": 0.4}, "Ru": {"Vzz_1e21_V_per_m2": 1.45, "asymmetry": 0.0, "isotope": "101Ru", "quadrupole_coupling_size_MHz": 16.1, "highest_NQR_line_MHz": 4.84}, "Al": {"Vzz_1e21_V_per_m2": 1.13, "asymmetry": 0.57, "Vzz_axis": "towards a neighbouring Y", "isotope": "27Al", "quadrupole_coupling_size_MHz": 3.99, "highest_NQR_line_MHz": 1.13}}}, "ground_state": {"method": "r²SCAN", "program": "dft", "energy_above_hull_meV_per_atom": 2, "magnetic_order": "none"}, "notes_on_the_results": {"notes": ["By Löwdin's projections, Al's p orbital along the axis of Vzz holds 0.85 electrons, and the two across it 0.91 each on average. These counts move charge from anions to cations, so they compare only between sites with like neighbours, and to about 0.03 electron. In our tests an imbalance of under 0.2 electron followed the gradient poorly.", "At Y1, Y2, Y3, Y4 and Ru, a coarser mesh of k-points may change the gradient by up to a quarter, or by 0.04 × 10²¹ V/m² where it is small."]}, "run_times": {"this_property": ["r²SCAN single point with electric field gradients, 2 runs (24 atoms): 11 s (175 k-points) and 74 s (441 k-points) on 16 vCPUs.", "r²SCAN single point (24 atoms, 175 k-points): 62 s on 16 vCPUs (Intel Xeon).", "Together these used 39 vCPU-minutes."]}}